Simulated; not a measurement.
{"fragment": "O", "formula": "O", "covered_by": "CO*, 10 in the cell, or 9.8 a nm²", "face": "Ru(0001)", "about": "Part of a network of reactions for the thermal atomic layer deposition of Ru on itself. The slab was cut from the crystal at rev-vdW-DF2's lattice (a = 2.711, c = 4.276 Å), and is 6.4 Å thick, with its lowest 50% of atoms held. In rev-vdW-DF2's tests of this slab with Cl, CO and an adatom, a finer k-mesh than the energies' moved an energy of adsorption by up to 0.01 eV (0.5%), a wider cell (where the site was the same) by 0.01 eV (0.6%), and more held layers by 0.07 eV (3.3%), where the percentages are of those energies' mean size.", "method": "Plane-wave PAW DFT in our DFT code. rev-vdW-DF2 made the structures and vibrations, from starts that learned potentials proposed, and r²SCAN+rVV10, optB88-vdW and RPBE are single points on those structures. optB88-vdW is close kin to rev-vdW-DF2, so their agreement shows little. RPBE has no dispersion, so it binds large fragments too weakly, to the slab and to each other. A star marks what is adsorbed. Energies are electronic, with no zero-point energy unless they say so. PET-MAD ran with D3 dispersion. The slab is Ru64, with its lowest 32 atoms held, in a cell of 1.02 nm² by 22.5 Å, with a dipole correction. Its k-mesh is 2×2 shifted for structures and 3×3 shifted for energies, which are extrapolated from a Gaussian smearing of 0.2 eV. Each energy had a search for lower electronic states. rev-vdW-DF2's also tested for a magnet, and the other methods have spin only where it found one. In a bond or a structure the slab's atoms are marked (s) and the layer's (l), and z is from the slab's highest atom under the layer alone. Atoms count as bonded within 1.22 times the sum of their covalent radii plus 0.1 Å, and hollows of different stacking aren't told apart. Wavenumbers are with the slab held still, so by the reduced mass the stretch of a bond to one of its atoms is too low, by up to about half where that atom is much the lighter. The layer is held still too, so the stretch of a heavy atom's bond to one of its light atoms can be several times too low. The layer's copies are spectators, and whatever the equation names is added to them. Every structure has that same count, which stay whole on the slab but are arranged anew, and its energy is taken against the layer alone, as its own search arranged it, which needn't be the lowest way. What is added can squeeze the spectators into the rest of a small cell, which can cost more than on a wide face at this coverage. Only a metal atom that is added, bare or in a complex, may bond to spectators, and not if one of its ligands is their like. Any other bond to one counts as another species, and so as another step. Whether such a layer would form, or last at a process's temperature, isn't tested here.", "the_layer_alone_in_rev-vdW-DF2": {"copies_by_their_bonds": {"C to 3 Ru": 7, "C to 1 Ru": 3}}, "known_errors": ["Against 9 binding energies of H, O and small molecules on Ru, Rh and Ir, derived from measurements, the mean absolute error was 0.33 eV (29% of the mean size) in rev-vdW-DF2, 0.49 (43%) in r²SCAN+rVV10, 0.33 (29%) in optB88-vdW and 0.29 (25%) in RPBE. In rev-vdW-DF2, all of them were too strong. RPBE's error is mostly that of NH₃ and two alkanes, which it binds too weakly or not at all. In rev-vdW-DF2, 7 differences between them of over 0.2 eV (0.61 on average) were 25% off, and 100% had the right sign. So rev-vdW-DF2 missed our pass mark (0.2 eV and 25%, with differences under 50% off and 85% right in sign). Trends between faces are barely tested. No measured case had a halogen, a precursor or a large ligand, or was on Mo or a compound.", "That check is of clean faces. Among spectators only two values were checked, water's binding among O on Ru and CO's barrier to burning among O on Rh (with 0.44 of a layer, against the measured 0.5), and the mean absolute error was 0.18 eV (20% of the mean size) in rev-vdW-DF2, 0.33 (37%) in r²SCAN+rVV10, 0.18 (21%) in optB88-vdW and 0.27 (30%) in RPBE. These are too few for a pass.", "A lower arrangement may exist. A fragment that is no step's reactant has seldom had such a start.", "Of 161 random states and tops on covered faces, a search twice as long from another seed found one lower by over 0.1 eV for 29 (18%), by 1.12 eV at most, and only a higher one for 25. It found one for 1 of the 2 that had none.", "In 14 random cases with no spin in the narrower cells, VASP's r²SCAN+rVV10 gave the saddles' heights over their two ends within 0.008 eV of this program's on average (1.0% of their mean size), and 0.04 eV at worst."], "search": "The learned potential PET-MAD relaxed 56 starts, and then 32 changes to the lowest. Another learned potential relaxed the lowest again. DFT relaxed 4 of the proposed structures.", "reaction": "H2O(g) → O* + H2(g)", "its_energy_eV": {"covered": {"rev-vdW-DF2": -0.13, "r²SCAN+rVV10": -0.15, "optB88-vdW": -0.22, "RPBE": 0.42, "range": "0.64 eV, 278% of their mean size (0.09 eV without RPBE)", "signs": "differ, but only by RPBE's"}, "clean": {"rev-vdW-DF2": -0.63, "r²SCAN+rVV10": -0.72, "optB88-vdW": -0.68, "RPBE": -0.18}}, "rise_from_the_clean_face_eV": {"rev-vdW-DF2": 0.5, "r²SCAN+rVV10": 0.57, "optB88-vdW": 0.46, "RPBE": 0.6, "range": "0.14 eV, 26% of their mean size (0.11 eV without RPBE)", "signs": "agree"}, "in_rev-vdW-DF2": {"bonded": "O to 3 Ru", "bonded_on_the_clean_face": "O to 3 Ru", "bonds_to_the_slab_Å": {"O1–Ru(s)": [1.98, 2.02, 2.02]}, "bader_charge_e": -0.82, "work_function_eV": {"the_layer_alone": 6.91, "with_it": 6.85}, "wavenumbers_cm-1": "381 383 472", "to_the_nearest_spectators_Å": ["O1–C(l) 3.08", "O1–C(l) 3.08", "O1–C(l) 3.17"], "structure_Å": "O1 0.00 0.00 1.14; Ru(s) -1.44 -0.78 -0.04; Ru(s) -0.05 1.64 -0.04; Ru(s) 1.36 -0.78 -0.06; C(l) 0.02 -3.00 1.84; C(l) 2.61 1.48 1.84; C(l) -2.68 1.54 1.83"}, "run_times": ["a search for a fragment's layers with the learned potential PET-MAD (104 atoms): 2,716 s on 16 vCPUs (AMD EPYC).", "anneals by molecular dynamics, and relaxations with a learned potential, and not DFT (84 atoms): 67 s on one shared H100.", "relaxations with a learned potential, and not DFT, 2 runs (84 to 85 atoms): 2 to 3 s each on one shared H100.", "rev-vdW-DF2 relaxation of a slab in our DFT code, 8 runs (84 to 85 atoms): 60 to 620 s each on 16 vCPUs (AMD EPYC, Intel Xeon).", "rev-vdW-DF2 single point on a slab in our DFT code, with a search for lower electronic states, 3 runs (84 to 85 atoms): 22 to 393 s each on 16 vCPUs (AMD EPYC, Intel Xeon).", "a search for a fragment's poses with the learned potential PET-MAD (65 atoms): 27 s on 16 vCPUs (AMD EPYC).", "a search for a fragment's poses among spectators with the learned potential PET-MAD (85 atoms): 156 s on 16 vCPUs (AMD EPYC).", "r²SCAN+rVV10 single point on a slab in our DFT code, with a search for lower electronic states, 2 runs (84 to 85 atoms): 137 to 362 s each on 16 vCPUs (AMD EPYC, Intel Xeon).", "optB88-vdW single point on a slab in our DFT code, with a search for lower electronic states, 2 runs (84 to 85 atoms): 42 to 45 s each on 16 vCPUs (AMD EPYC).", "RPBE single point on a slab in our DFT code, with a search for lower electronic states, 2 runs (84 to 85 atoms): 32 to 35 s each on 16 vCPUs (AMD EPYC).", "rev-vdW-DF2 force constants of an adsorbate by finite differences in our DFT code (85 atoms): 134 s on 16 vCPUs (Intel Xeon)."]}